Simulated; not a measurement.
{"formula": "K2Cu2NiF6", "space_group": "C2/m", "property": "relaxed structure and formation energy", "method": {"name": "r²SCAN+U (U = 2.4 eV on Ni)", "program": "dft", "known_error": "On oxides and halides with a U in our tests, it missed measured formation enthalpies by 0.03 eV per atom and volumes by 1% on average. Its competing phases and elements may have used any of our builds. Put on one zero, their energies agreed within 0.13 meV per atom in nine of ten, but about one magnetic run in fifty ended in another state."}, "notes": ["A learned potential took the relaxation's first steps, and DFT finished it. No distortion of lower symmetry was looked for, except any that an order of spins or orbitals brings, so the crystal may be unstable against one.", "The hull is built from a list of measured and predicted phases of these elements, in the same method. Most of those were relaxed by a learned potential and then loosely by DFT, which in a few left the potential's cell as it was.", "The energies of the metals with a U, and of O₂, F₂ and Cl₂, each have a shift that is fitted to measured formation enthalpies.", "In our tests on fluorides of Cr and Co, the method favoured the metal's higher valence by about 0.2 eV per metal atom, which bears on the energy above the hull.", "A label such as F1 counts that element's sites, in the structure's order.", "The formation energy is relative to bcc K, fcc Cu, Ni's fitted energy and F₂'s fitted energy.", "Our list of phases has no other structure of this formula, so none was compared.", "Its gap is called direct or indirect in the zone of the magnetic cell, which is twice as large as the crystal's primitive cell and folds its bands.", "In our tests on five chlorides and bromides, the gap in r²SCAN with a U was up to 1.5 eV too narrow. We have tested no fluoride, whose gap may be several eV too narrow.", "r²SCAN+U can choose the wrong magnetic order, or give one to a crystal that really has none."], "structure": {"cell": {"a": 10.683, "b": 5.723, "c": 6.282, "beta": 122.61}, "sites": [["K", "4i", 0.2224, 0, 0.6815], ["Cu", "4i", 0.4276, 0, 0.2646], ["Ni", "2a", 0, 0, 0], ["F", "4i", 0.2182, 0, 0.115], ["F", "8j", 0.0534, 0.2415, 0.2677]], "relaxed_in": "r²SCAN+U (U = 2.4 eV on Ni)", "before_relaxation": {"source": "a calculated one from the Alexandria database", "space_group": "C2/m", "cell": {"a": 10.742, "b": 5.844, "c": 6.379, "beta": 122.27}, "sites": [["K", "4i", 0.2212, 0, 0.6786], ["Cu", "4i", 0.4295, 0, 0.2652], ["Ni", "2a", 0, 0, 0], ["F", "4i", 0.2184, 0, 0.1106], ["F", "8j", 0.0535, 0.2393, 0.2667]]}}, "values": {"formation_energy_eV_per_atom": -2.099, "energy_above_hull_meV_per_atom": 209, "band_gap_eV": 1.35, "gap_is_direct": false, "least_direct_gap_eV": 1.36, "density_g_per_cm3": 3.88, "volume_Å3_per_atom": 14.71, "magnetic_order": "antiferromagnetic", "kind_of_order_is_decided_in_this_method": true, "net_moment_μB_per_formula_unit": 0.0, "dimensions_of_bonding": 3, "is_polar": false, "nearest_neighbours_Å": {"Cu–F": 1.9, "Ni–F": 2.01, "K–F": 2.62}, "neighbours": {"K": "9 F at 2.62 to 3.42 Å and 3 Cu (1 at 3.09 and 2 at 3.38 Å) [1 more F at 3.54 Å]", "Cu": "3 F (1 at 1.90 and 2 at 1.99 Å) and 1 Cu at 2.49 Å [CuF₃, with angles of 96 and 128°]", "Ni": "6 F (4 at 2.01 and 2 at 2.03 Å) [NiF₆ octahedron, angles 87 to 93°]", "F1": "1 Cu at 1.90 Å, 1 Ni at 2.03 Å (Cu–F–Ni 173°) and 3 K (1 at 2.75 and 2 at 3.06 Å)", "F2": "1 Cu at 1.99 Å, 1 Ni at 2.01 Å (Cu–F–Ni 128°) and 3 K (1 at 2.62, 1 at 2.68 and 1 at 3.42 Å)"}, "shortest_distances_of_other_pairs_Å": {"Cu–Ni": 3.6, "K–Ni": 3.61, "K–K": 3.9}, "lowest_mixture_of_other_formulas": [{"formula": "KCuF3", "space_group": "I4/mcm", "share_of_atoms": 0.455, "formation_energy_eV_per_atom": -2.403, "structure_is_from": "the Materials Project"}, {"formula": "KNiF3", "space_group": "Pm-3m", "share_of_atoms": 0.455, "formation_energy_eV_per_atom": -2.675, "structure_is_from": "the Materials Project"}, {"formula": "Cu", "share_of_atoms": 0.091}], "energy_above_that_mixture_meV_per_atom": 209}, "notes_on_the_results": {"notes": ["Through its 3 F, Cu shares corners with 3 Ni. Through its 6 F, Ni shares corners with 6 Cu. That count leaves out K.", "Occupations of the d shells' natural orbitals, out of 1 for each spin, with U = 2.4 eV on Ni: Ni, majority 1.00 × 4, 0.99 and minority 1.00 × 3, 0.11, 0.10."]}, "run_times": {"relaxation_and_ground_state": ["The learned potential PET-OMat, first guess at the structure, which DFT may not use (11 atoms): 11 s on 4 vCPUs (AMD EPYC).", "r²SCAN+U single point, 8 runs: from 9 s (11 atoms, 48 k-points, light settings) to 36 s (22 atoms, 24 k-points, spin-polarised, light settings) on 4 vCPUs (Intel Xeon), summing to 2.4 min.", "r²SCAN+U single point, 5 runs (spin-polarised): from 6 s (22 atoms, 24 k-points, light settings) to 45 s (22 atoms, 128 k-points) on 16 vCPUs, summing to 96 s.", "r²SCAN+U relaxation (11 atoms, 60 k-points, spin-polarised, 7 steps): 17 s on 16 vCPUs (Intel Xeon).", "r²SCAN+U single point with band energies, 3 runs (22 atoms, 128 k-points, spin-polarised): from 63 s (bands at 29 k-points) to 1.8 min (bands at 133 k-points) on 16 vCPUs (Intel Xeon), summing to 4.0 min.", "Together these used 1.7 vCPU-hours."]}}